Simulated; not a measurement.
{"formula": "BaIn2ThCl8", "space_group": "Pmmm", "property": "relaxed structure and formation energy", "method": {"name": "r²SCAN+rVV10", "program": "our DFT code"}, "notes": ["A learned potential took the relaxation's first steps, and DFT finished it. No distortion of lower symmetry was looked for, except any that an order of spins or orbitals brings, so the crystal may be unstable against one.", "The values with spin–orbit coupling rest on a further run, with no atom moved. All the others leave it out. In our tests on ThN and ThTe, the coupling raised the formation energy by 0.01 eV per atom in our DFT code, but by 0.06 and 0.03 in VASP.", "The hull is built from a list of measured and predicted phases of these elements, in the same method. Most of those were relaxed by a learned potential and then loosely by DFT, which in a few left the potential's cell as it was.", "In our tests the cohesive energies of Th to Cm missed by up to 1 eV per atom.", "A label such as Cl1 counts that element's sites, in the structure's order.", "The formation energy is relative to bcc Ba, fcc In, fcc Th and Cl₂ molecules.", "Our list of phases has no other structure of this formula, so none was compared.", "Thorium has no stable isotope, so this crystal is radioactive.", "The gap of a halide in r²SCAN+rVV10 is typically 25 to 35% too narrow, by our tests."], "values": {"formation_energy_eV_per_atom": -2.123, "energy_above_hull_meV_per_atom": 62, "cohesive_energy_eV_per_atom": 4.15, "band_gap_eV": 2.6, "gap_is_direct": false, "least_direct_gap_eV": 2.75, "density_g_per_cm3": 4.01, "volume_Å3_per_atom": 30.42, "magnetic_order": "none", "formation_energy_with_spin_orbit_eV_per_atom": -2.119, "band_gap_with_spin_orbit_eV": 2.52, "least_direct_gap_with_spin_orbit_eV": 2.66, "dimensions_of_bonding": 3, "is_polar": false, "nearest_neighbours_Å": {"Th–Cl": 2.77, "In–Cl": 3.03, "Ba–Cl": 3.1}, "neighbours": {"Ba": "8 Cl (4 at 3.10 and 4 at 3.21 Å) [BaCl₈ cube]", "In": "8 Cl (2 at 3.03, 4 at 3.24 and 2 at 3.38 Å) [distorted InCl₈ cube]", "Th": "8 Cl (4 at 2.77 and 4 at 2.91 Å) [ThCl₈ cube]", "Cl1": "2 In at 3.03 Å and 2 Ba at 3.10 Å", "Cl2": "2 Th at 2.91 Å (115° apart) and 2 In at 3.38 Å", "Cl3": "1 Th at 2.77 Å, 1 Ba at 3.21 Å and 2 In at 3.24 Å"}, "lowest_mixture_of_other_formulas": [{"formula": "In2ThCl6", "space_group": "C2/c", "share_of_atoms": 0.75, "formation_energy_eV_per_atom": -1.902, "structure_is_by_analogy": true}, {"formula": "BaCl2", "space_group": "Pnma", "share_of_atoms": 0.25, "formation_energy_eV_per_atom": -3.03, "structure_is_from": "the Materials Project"}], "energy_above_that_mixture_meV_per_atom": 62}, "structure": {"cell": {"a": 4.908, "b": 7.512, "c": 9.9}, "sites": [["Ba", "1a", 0, 0, 0], ["In", "2t", 0.5, 0.5, 0.2416], ["Th", "1c", 0, 0, 0.5], ["Cl", "2o", 0.5, 0.2521, 0], ["Cl", "2p", 0.5, 0.207, 0.5], ["Cl", "4u", 0, 0.223, 0.2771]], "relaxed_in": "r²SCAN+rVV10", "before_relaxation": {"source": "a calculated one from the Alexandria database", "space_group": "Pmmm", "cell": {"a": 4.967, "b": 7.692, "c": 10.092}, "sites": [["Ba", "1a", 0, 0, 0], ["In", "2t", 0.5, 0.5, 0.241], ["Th", "1c", 0, 0, 0.5], ["Cl", "2o", 0.5, 0.2498, 0], ["Cl", "2p", 0.5, 0.2022, 0.5], ["Cl", "4u", 0, 0.2183, 0.2807]]}}, "notes_on_the_results": {"notes": ["Through its 8 Cl, Ba shares edges with 2 Ba, 8 In and 2 Th. Through its 8 Cl, In shares edges with 4 Ba, 4 In and 4 Th. Through its 8 Cl, Th shares edges with 2 Ba, 8 In and 2 Th.", "No moments survive from a start with parallel spins.", "The band gap is indirect, from the zone-boundary point k = (0, 0.5, 0) to the zone-boundary point k = (0.5, 0, 0.5). The least direct gap lies at the zone-boundary point k = (0.5, 0.5, 0). Here k is in the reciprocal axes of the conventional cell."], "on_the_method": {"known_error": "On compounds with a large volume per atom in our tests, it missed measured formation enthalpies by 0.06 eV per atom and volumes by 1.7% on average. Its competing phases and elements may have used any of our builds. Put on one zero, their energies agreed within 0.13 meV per atom in nine of ten, but about one magnetic run in fifty ended in another state."}}, "run_times": {"relaxation_and_ground_state": ["The learned potential PET-MAD, first guess at the structure, which DFT may not use (12 atoms): 15 s on 4 vCPUs (AMD EPYC).", "Our DFT code, r²SCAN+rVV10 single point, 2 runs (12 atoms): 13 s (16 k-points) and 24 s (45 k-points, spin-polarised) on 4 vCPUs (Intel Xeon).", "Our DFT code, r²SCAN+rVV10 relaxation, 2 runs (12 atoms): 5 s (108 k-points, 2 steps) and 9 s (45 k-points, 7 steps) on 16 vCPUs (AMD EPYC).", "Our DFT code, r²SCAN+rVV10 single point with band energies (12 atoms, 45 k-points, bands at 56 k-points): 9 s on 16 vCPUs (Intel Xeon).", "Our DFT code, r²SCAN+rVV10 single point with band energies (12 atoms, 45 k-points, bands at 19 k-points): 28 s on 4 vCPUs (Intel Xeon).", "Our DFT code, r²SCAN+rVV10+SOC single point with band energies (12 atoms, 16 k-points, bands at 14 k-points): 9 s on 16 vCPUs (AMD EPYC).", "Together these used 14 vCPU-minutes."]}}